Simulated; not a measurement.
{"formula": "ZnSnN2", "space_group": "I-42d", "property": "surface energy and band edges", "of": {"face": "(1 1 2)", "terminations": ["2 N, with ZnSn at 0.69 Å beneath it as cut", "ZnSn, with 2 N at 0.69 Å beneath it as cut"]}, "method": {"name": "r²SCAN on a slab", "program": "dft"}, "notes": ["The cut breaks 5.1 Sn–N (2.07 Å) and 5.1 Zn–N (2.05 Å) bonds per nm², for the two new faces together.", "The slab's two sides differ, so its energy and stress are their means, and any pair of numbers is in the order of the terminations.", "The slab is bare and stoichiometric. A learned potential (PET-OMat) chose its cut.", "The values leave out spin–orbit coupling."], "caution": "Some of these results are doubtful; see the notes after them.", "values": {"mean_surface_energy_J_per_m2": null, "ionisation_energy_eV": null, "electron_affinity_eV": null}, "structure": {"cell": {"a": 4.745, "c": 9.575}, "sites": [["Zn", "4a", 0, 0, 0], ["Sn", "4b", 0, 0, 0.5], ["N", "8d", 0.2468, 0.25, 0.125]], "relaxed_in": "r²SCAN", "starting_structure": "a calculated one from the Open Quantum Materials Database", "slab": {"atoms": 48, "thickness_A": 16.5, "surface_cell": {"a": 5.85, "b": 6.71, "gamma": 90.0}}}, "ground_state": {"method": "r²SCAN", "program": "dft", "energy_above_hull_meV_per_atom": 8, "magnetic_order": "none"}, "notes_on_the_results": {"notes": ["As cut, the slab seems to have an electric field inside, from a polar cut or from charge that passes between its sides, and it wasn't relaxed. Another termination of this face needn't have one. Such a field tilts a slab's levels, and makes its energy depend on its thickness. So its figures are unreliable, and none is given as a value.", "The remaining notes are on the crystal's structure and ground state.", "The crystal lies 8 meV per atom above another structure of this formula, one from the Materials Project in space group Pna2_1.", "In r²SCAN, a gap as narrow as this crystal's is often half the real one, or less."], "on_the_method": {"known_error": "None applies, since it gives no value."}}, "run_times": {"this_property": ["The learned potential PET-OMat, first guess at the structure, which DFT may not use (8 atoms): 6 s on 4 vCPUs (AMD EPYC).", "The learned potential PET-OMat, screening and relaxations of candidate slabs, 4 runs (at most 128 atoms): from 34 s (1 face) to 6.4 min (13 faces) on 16 vCPUs, summing to 9.2 min.", "r²SCAN relaxation in a fixed cell, 11 runs (cell with vacuum): from 19 s (24 atoms, 25 k-points, 5 steps) to 4.0 min (80 atoms, 35 k-points, 5 steps) on 16 vCPUs (AMD EPYC), summing to 15 min.", "r²SCAN single point, 20 runs: from 25 s (48 atoms, 12 k-points, cell with vacuum) to 6.2 min (80 atoms, 70 k-points, cell with vacuum) on 16 vCPUs (AMD EPYC), summing to 37 min.", "r²SCAN single point, 10 runs: from 13 s (8 atoms, 288 k-points) to 1.8 min (8 atoms, 2,160 k-points) on 4 vCPUs (AMD EPYC), summing to 7.5 min.", "r²SCAN single point with band energies, 2 runs (cell with vacuum): 3.1 min (48 atoms, 25 k-points, bands at 38 k-points) and 4.9 min (80 atoms, 72 k-points, bands at 18 k-points) on 16 vCPUs.", "r²SCAN single point with band energies, 2 runs (8 atoms, bands at 1 k-point): 7 s (147 k-points) and 7 s (6×6×6 k-mesh) on 4 vCPUs (AMD EPYC).", "HSE06 single point (8 atoms, 147 k-points): 16 s on 16 vCPUs (AMD EPYC).", "HSE06 single point, 4 runs (cell with vacuum): from 4.3 min (32 atoms, 9 k-points) to 70 min (48 atoms, 10 k-points) on 16 vCPUs (AMD EPYC), summing to 2.3 h.", "Together these used 56 vCPU-hours.", "These runs were for 6 cuts of its faces together."]}}